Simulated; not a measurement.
{"formula": "PbO", "space_group": "Pnma", "property": "one free layer's structure and bands, and the energy to peel it off the crystal", "method": {"name": "r²SCAN+rVV10, with HSE06 for the gap that is marked so", "program": "dft", "known_error": "In our tests its exfoliation energies lay within the wide scatter of measurements for three crystals and 35% under the one measurement for a fourth, the gaps of 11 monolayers were on average a fifth narrower than tunnelling spectra give on a substrate (which itself narrows them), and the ionisation energies of three dichalcogenides were within 0.15 eV of the usual values on a substrate, so that with the narrow gaps their affinities came out 0.4 to 0.6 eV too large, while wide-gap BN's ionisation energy was 1.5 eV too small. Those tests were all without HSE06."}, "notes": ["X lies along the layer's a, and Y along its b.", "The layer's other figures leave out spin–orbit coupling.", "The layer was relaxed with about 14 Å of vacuum between its images, keeping its symmetry, and wasn't tested for distortions or unstable vibrations. Its cell is converged to about 0.3% by its stress, with any steps made between relaxations in fixed cells.", "The space group and the ground state are the bulk crystal's, as are the sizes of the errors in the later notes, though their warnings about the method hold for the layer too.", "The remaining notes are on the crystal's structure and ground state.", "The gap in r²SCAN+rVV10 is typically 20 to 30% too narrow, by our tests.", "With spin–orbit coupling a gap in r²SCAN+rVV10 is usually too narrow, so it needn't be nearer the real one than the gap without."], "caution": "Some of these results are doubtful; see the notes after them.", "structure": {"free_layer": {"layer_group_in_its_standard_setting": "pm2_1n", "cell": {"a": 3.49, "b": 3.561, "gamma": 90.0}, "columns": ["element", "x", "y", "height_Å"], "atoms": [["Pb", 0.0, 0.0439, -1.385], ["Pb", 0.5, 0.5439, 1.385], ["O", 0.5, 0.4561, -0.804], ["O", 0.0, 0.9561, 0.804]], "relaxed_in": "r²SCAN+rVV10"}, "bulk_crystal": {"cell": {"a": 12.053, "b": 3.495, "c": 3.567}, "sites": [["Pb", "4c", 0.1353, 0.25, 0.2416], ["O", "4c", 0.3175, 0.25, 0.1539]], "relaxed_in": "r²SCAN+rVV10", "starting_structure": "a calculated one from the Open Quantum Materials Database"}}, "values": {"exfoliation_energy_meV_per_Å2": 22.4, "exfoliation_energy_meV_per_atom": 70, "layer_band_gap_eV": 2.89, "layer_gap_is_direct": null, "layer_least_direct_gap_eV": 2.96, "layer_least_direct_gap_at": "a point 0.9 of the way from Γ to Y", "layer_band_gap_hse06_eV": 3.46, "layer_band_gap_with_spin_orbit_eV": 2.74, "layer_ionisation_energy_eV": 5.1, "layer_electron_affinity_eV": 2.2, "layer_magnetic_order": "none", "layer_thickness_between_outermost_nuclei_Å": 2.77, "layer_strain_when_freed_percent": {"least": -0.2, "greatest": -0.1}, "layer_spacing_in_the_crystal_Å": 6.03, "shortest_contact_between_layers_Å": 3.85}, "ground_state": {"method": "r²SCAN+rVV10", "program": "dft", "energy_above_hull_meV_per_atom": 35, "magnetic_order": "none"}, "notes_on_the_results": {"notes": ["The layer's gap comes out indirect, with its valence top at a point 0.8 of the way from Γ to Y and its conduction bottom at a point 0.9 of the way from Γ to Y, but by under 0.1 eV, too little for the method to settle.", "In HSE06, by the DFT code, at the same positions and without spin–orbit coupling, the layer's gap is 3.46 eV, direct or nearly so. The crystal's gap in HSE06 is 2.55 eV.", "In the DFT code's r²SCAN+rVV10, the layer's gap is 2.74 eV with spin–orbit coupling and 2.89 eV without.", "The shortest contact between the crystal's layers is Pb–O, which may be partly a chemical bond, unlike those in the van der Waals crystals of our tests.", "The remaining notes are on the crystal's structure and ground state.", "The crystal lies 35 meV per atom above another structure of this formula, a measured one (COD 9012701) in space group P4/nmm."]}, "run_times": {"this_property": ["r²SCAN+rVV10 single point, 6 runs: from 9 s to 16 s (both of those: 4 atoms, 49 k-points, cell with vacuum) on 4 vCPUs (AMD EPYC), summing to 71 s.", "r²SCAN+rVV10 relaxation in a fixed cell, 4 runs (4 atoms, 49 k-points, cell with vacuum, 4 steps): 9 to 22 s each on 4 vCPUs (AMD EPYC), summing to 60 s.", "r²SCAN+rVV10 single point with band energies, 8 runs (4 atoms, cell with vacuum): from 10 s (40 k-points, bands at 7 k-points) to 31 s (49 k-points, bands at 82 k-points) on 4 vCPUs (AMD EPYC), summing to 2.1 min.", "HSE06 single point with band energies, 2 runs: 21 s (4 atoms, 50 k-points, bands at 7 k-points) and 22 s (8 atoms, 96 k-points, bands at 6 k-points) on 16 vCPUs (AMD EPYC).", "r²SCAN+rVV10+SOC single point with band energies (4 atoms, 30 k-points, bands at 17 k-points): 23 s on 4 vCPUs (AMD EPYC).", "r²SCAN+rVV10+SOC single point with band energies (4 atoms, 30 k-points, with a search for the band edges over many further k-points): 11 s on 16 vCPUs (AMD EPYC).", "Together these used 33 vCPU-minutes."]}}